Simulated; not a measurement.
{"series": "on hydroxylated α-Al₂O₃(0001), with 15.3 bridging OH per nm²: MCl₃ binds at O–H and loses Cl as HCl", "what_changes": "the central atom M", "about": "These values are gathered from the members' own records, and the series may have further members that aren't given here. A pair of members is compared in the methods that have both. The methods disagree on it if two put it in opposite orders, each by more than any stated margin, and it's otherwise too close to tell if one is within that margin. Signs are counted likewise. A percentage is null where the mean size is within the margin. Agreement between methods doesn't show that they're right.", "quantities": [{"quantity": "the barrier from the lowest earlier minimum on the surface to the saddle, in eV", "methods_and_checks": ["Plane-wave PAW DFT on slabs in the DFT code, with no zero-point terms. A learned potential proposed the structures, r²SCAN+rVV10 converged them, and any other method is a single point on those. This sort of step missed our check against measurements. Against 4 measured apparent activation energies, of silanes with silica's OH and of water with Al–CH₃, with zero-point terms added, r²SCAN+rVV10 was off by 0.27 eV on average (31% of their mean size), and too low in 2. On the same structures the error was 0.26 eV (30%) in HSE06-D3(BJ), 0.28 eV (33%) in rev-vdW-DF2, 0.48 eV (56%) in RPBE. Of 5 differences over 0.3 eV between those cases, r²SCAN+rVV10 had the right sign in 3, and was off by 0.45 eV (55%) on average. One reference was measured in supercritical CO₂, and one is our slope through two measured rates. No barrier of a metal precursor, or on a nitride, was checked. As a rough test of energies, one molecule's ligand exchanges in r²SCAN+rVV10 released this share of a whole cycle's measured heat, which includes the film's condensation: 72% for Al₂O₃. RPBE has no dispersion term, so can put a state that dispersion binds, as it does a large adsorbed molecule, far too high. The methods' agreement is therefore also counted without it."], "members": [{"member": "Al (monomer)", "r²SCAN+rVV10": 1.12, "HSE06-D3(BJ)": 1.16, "rev-vdW-DF2": 1.04, "RPBE": 1.05, "ωB97M-V": 1.2}, {"member": "B", "note": "Its own record lists a doubt.", "r²SCAN+rVV10": 0.35, "HSE06-D3(BJ)": 0.4, "rev-vdW-DF2": 0.28, "RPBE": 0.38, "ωB97M-V": 0.43}, {"member": "Sb", "note": "Its own record lists a doubt. ", "r²SCAN+rVV10": 0.88, "HSE06-D3(BJ)": 0.88, "rev-vdW-DF2": 0.83, "RPBE": 1.15, "ωB97M-V": 1.04}], "agreement": {"margin": 0.03, "all methods but RPBE": {"on_each_member's_sign": {"agree": 3, "disagree": 0}, "on_each_pair's_order": {"agree": 3, "disagree": 0}}, "all methods": {"on_each_member's_sign": {"agree": 3, "disagree": 0}, "on_each_pair's_order": {"agree": 2, "disagree": 1}}, "HSE06-D3(BJ) against r²SCAN+rVV10": {"on_each_member's_sign": {"agree": 3, "disagree": 0}, "on_each_pair's_order": {"agree": 3, "disagree": 0}, "mean_difference": 0.03, "mean_absolute_difference_as_percent_of_the_mean_size": 3.8, "mean_absolute_difference_in_changes_between_members_as_percent_of_their_mean_size": 6.5}, "rev-vdW-DF2 against r²SCAN+rVV10": {"on_each_member's_sign": {"agree": 3, "disagree": 0}, "on_each_pair's_order": {"agree": 3, "disagree": 0}, "mean_difference": -0.0667, "mean_absolute_difference_as_percent_of_the_mean_size": 8.5, "mean_absolute_difference_in_changes_between_members_as_percent_of_their_mean_size": 3.9}, "ωB97M-V against r²SCAN+rVV10": {"on_each_member's_sign": {"agree": 3, "disagree": 0}, "on_each_pair's_order": {"agree": 3, "disagree": 0}, "mean_difference": 0.107, "mean_absolute_difference_as_percent_of_the_mean_size": 13.6, "mean_absolute_difference_in_changes_between_members_as_percent_of_their_mean_size": 10.4}, "RPBE against r²SCAN+rVV10": {"on_each_member's_sign": {"agree": 3, "disagree": 0}, "on_each_pair's_order": {"agree": 2, "disagree": 1}, "mean_difference": 0.0767, "mean_absolute_difference_as_percent_of_the_mean_size": 15.7, "mean_absolute_difference_in_changes_between_members_as_percent_of_their_mean_size": 44.2}}}, {"quantity": "the largest rise on the whole way from the reactants to the products, any desorption included, in eV", "methods_and_checks": ["Plane-wave PAW DFT on slabs in the DFT code, with no zero-point terms. A learned potential proposed the structures, r²SCAN+rVV10 converged them, and any other method is a single point on those. This sort of step missed our check against measurements. Against 4 measured apparent activation energies, of silanes with silica's OH and of water with Al–CH₃, with zero-point terms added, r²SCAN+rVV10 was off by 0.27 eV on average (31% of their mean size), and too low in 2. On the same structures the error was 0.26 eV (30%) in HSE06-D3(BJ), 0.28 eV (33%) in rev-vdW-DF2, 0.48 eV (56%) in RPBE. Of 5 differences over 0.3 eV between those cases, r²SCAN+rVV10 had the right sign in 3, and was off by 0.45 eV (55%) on average. One reference was measured in supercritical CO₂, and one is our slope through two measured rates. No barrier of a metal precursor, or on a nitride, was checked. As a rough test of energies, one molecule's ligand exchanges in r²SCAN+rVV10 released this share of a whole cycle's measured heat, which includes the film's condensation: 72% for Al₂O₃. RPBE has no dispersion term, so can put a state that dispersion binds, as it does a large adsorbed molecule, far too high. The methods' agreement is therefore also counted without it."], "members": [{"member": "Al (monomer)", "r²SCAN+rVV10": 1.38, "HSE06-D3(BJ)": 1.39, "rev-vdW-DF2": 1.23, "RPBE": 1.05, "ωB97M-V": 1.34}, {"member": "B", "note": "Its own record lists a doubt.", "r²SCAN+rVV10": 0.77, "HSE06-D3(BJ)": 0.85, "rev-vdW-DF2": 0.71, "RPBE": 0.38, "ωB97M-V": 0.75}, {"member": "Sb", "note": "Its own record lists a doubt. ", "r²SCAN+rVV10": 0.88, "HSE06-D3(BJ)": 0.88, "rev-vdW-DF2": 0.83, "RPBE": 1.15, "ωB97M-V": 1.04}], "agreement": {"margin": 0.03, "all methods but RPBE": {"on_each_member's_sign": {"agree": 3, "disagree": 0}, "on_each_pair's_order": {"agree": 2, "disagree": 0, "too_close_to_tell": 1}}, "all methods": {"on_each_member's_sign": {"agree": 3, "disagree": 0}, "on_each_pair's_order": {"agree": 1, "disagree": 1, "too_close_to_tell": 1}}, "HSE06-D3(BJ) against r²SCAN+rVV10": {"on_each_member's_sign": {"agree": 3, "disagree": 0}, "on_each_pair's_order": {"agree": 2, "disagree": 0, "too_close_to_tell": 1}, "mean_difference": 0.03, "mean_absolute_difference_as_percent_of_the_mean_size": 3.0, "mean_absolute_difference_in_changes_between_members_as_percent_of_their_mean_size": 13.1}, "rev-vdW-DF2 against r²SCAN+rVV10": {"on_each_member's_sign": {"agree": 3, "disagree": 0}, "on_each_pair's_order": {"agree": 3, "disagree": 0}, "mean_difference": -0.0867, "mean_absolute_difference_as_percent_of_the_mean_size": 8.6, "mean_absolute_difference_in_changes_between_members_as_percent_of_their_mean_size": 16.4}, "ωB97M-V against r²SCAN+rVV10": {"on_each_member's_sign": {"agree": 3, "disagree": 0}, "on_each_pair's_order": {"agree": 3, "disagree": 0}, "mean_difference": 0.0333, "mean_absolute_difference_as_percent_of_the_mean_size": 7.3, "mean_absolute_difference_in_changes_between_members_as_percent_of_their_mean_size": 32.8}, "RPBE against r²SCAN+rVV10": {"on_each_member's_sign": {"agree": 3, "disagree": 0}, "on_each_pair's_order": {"agree": 2, "disagree": 1}, "mean_difference": -0.15, "mean_absolute_difference_as_percent_of_the_mean_size": 32.7, "mean_absolute_difference_in_changes_between_members_as_percent_of_their_mean_size": 108.2}}}, {"quantity": "the saddle's energy from the gas, in eV", "methods_and_checks": ["Plane-wave PAW DFT on slabs in the DFT code, with no zero-point terms. A learned potential proposed the structures, r²SCAN+rVV10 converged them, and any other method is a single point on those. This sort of step missed our check against measurements. Against 4 measured apparent activation energies, of silanes with silica's OH and of water with Al–CH₃, with zero-point terms added, r²SCAN+rVV10 was off by 0.27 eV on average (31% of their mean size), and too low in 2. On the same structures the error was 0.26 eV (30%) in HSE06-D3(BJ), 0.28 eV (33%) in rev-vdW-DF2, 0.48 eV (56%) in RPBE. Of 5 differences over 0.3 eV between those cases, r²SCAN+rVV10 had the right sign in 3, and was off by 0.45 eV (55%) on average. One reference was measured in supercritical CO₂, and one is our slope through two measured rates. No barrier of a metal precursor, or on a nitride, was checked. As a rough test of energies, one molecule's ligand exchanges in r²SCAN+rVV10 released this share of a whole cycle's measured heat, which includes the film's condensation: 72% for Al₂O₃. RPBE has no dispersion term, so can put a state that dispersion binds, as it does a large adsorbed molecule, far too high. The methods' agreement is therefore also counted without it."], "members": [{"member": "Al (monomer)", "r²SCAN+rVV10": -1.86, "HSE06-D3(BJ)": -2.03, "rev-vdW-DF2": -1.67, "RPBE": -0.33, "ωB97M-V": -1.79}, {"member": "B", "note": "Its own record lists a doubt.", "r²SCAN+rVV10": -1.15, "HSE06-D3(BJ)": -1.25, "rev-vdW-DF2": -1.12, "RPBE": 0.06, "ωB97M-V": -1.1}, {"member": "Sb", "note": "Its own record lists a doubt. ", "r²SCAN+rVV10": -0.08, "HSE06-D3(BJ)": -0.29, "rev-vdW-DF2": -0.09, "RPBE": 1.1, "ωB97M-V": 0.09}], "agreement": {"margin": 0.03, "all methods but RPBE": {"on_each_member's_sign": {"agree": 2, "disagree": 1}, "on_each_pair's_order": {"agree": 3, "disagree": 0}}, "all methods": {"on_each_member's_sign": {"agree": 1, "disagree": 2}, "on_each_pair's_order": {"agree": 3, "disagree": 0}}, "HSE06-D3(BJ) against r²SCAN+rVV10": {"on_each_member's_sign": {"agree": 3, "disagree": 0}, "on_each_pair's_order": {"agree": 3, "disagree": 0}, "mean_difference": -0.16, "mean_absolute_difference_as_percent_of_the_mean_size": 15.5, "mean_absolute_difference_in_changes_between_members_as_percent_of_their_mean_size": 6.2}, "rev-vdW-DF2 against r²SCAN+rVV10": {"on_each_member's_sign": {"agree": 3, "disagree": 0}, "on_each_pair's_order": {"agree": 3, "disagree": 0}, "mean_difference": 0.07, "mean_absolute_difference_as_percent_of_the_mean_size": 7.4, "mean_absolute_difference_in_changes_between_members_as_percent_of_their_mean_size": 11.2}, "ωB97M-V against r²SCAN+rVV10": {"on_each_member's_sign": {"agree": 2, "disagree": 1}, "on_each_pair's_order": {"agree": 3, "disagree": 0}, "mean_difference": 0.0967, "mean_absolute_difference_as_percent_of_the_mean_size": 9.4, "mean_absolute_difference_in_changes_between_members_as_percent_of_their_mean_size": 6.7}, "RPBE against r²SCAN+rVV10": {"on_each_member's_sign": {"agree": 1, "disagree": 2}, "on_each_pair's_order": {"agree": 3, "disagree": 0}, "mean_difference": 1.31, "mean_absolute_difference_as_percent_of_the_mean_size": 126.9, "mean_absolute_difference_in_changes_between_members_as_percent_of_their_mean_size": 19.7}}}, {"quantity": "the adsorption energy, in eV", "methods_and_checks": ["Plane-wave PAW DFT on slabs in the DFT code, with no zero-point terms. A learned potential proposed the structures, r²SCAN+rVV10 converged them, and any other method is a single point on those. This sort of step missed our check against measurements. Against 4 measured apparent activation energies, of silanes with silica's OH and of water with Al–CH₃, with zero-point terms added, r²SCAN+rVV10 was off by 0.27 eV on average (31% of their mean size), and too low in 2. On the same structures the error was 0.26 eV (30%) in HSE06-D3(BJ), 0.28 eV (33%) in rev-vdW-DF2, 0.48 eV (56%) in RPBE. Of 5 differences over 0.3 eV between those cases, r²SCAN+rVV10 had the right sign in 3, and was off by 0.45 eV (55%) on average. One reference was measured in supercritical CO₂, and one is our slope through two measured rates. No barrier of a metal precursor, or on a nitride, was checked. As a rough test of energies, one molecule's ligand exchanges in r²SCAN+rVV10 released this share of a whole cycle's measured heat, which includes the film's condensation: 72% for Al₂O₃. RPBE has no dispersion term, so can put a state that dispersion binds, as it does a large adsorbed molecule, far too high. The methods' agreement is therefore also counted without it."], "members": [{"member": "Al (monomer)", "r²SCAN+rVV10": -2.99, "HSE06-D3(BJ)": -3.19, "rev-vdW-DF2": -2.71, "RPBE": -1.38, "ωB97M-V": -2.99}, {"member": "B", "note": "Its own record lists a doubt. In its adsorbed state a bond of the surface's own has already changed.", "r²SCAN+rVV10": -1.49, "HSE06-D3(BJ)": -1.65, "rev-vdW-DF2": -1.4, "RPBE": -0.32, "ωB97M-V": -1.53}, {"member": "Sb", "note": "Its own record lists a doubt. ", "r²SCAN+rVV10": -0.96, "HSE06-D3(BJ)": -1.17, "rev-vdW-DF2": -0.92, "RPBE": -0.06, "ωB97M-V": -0.95}], "agreement": {"margin": 0.03, "all methods but RPBE": {"on_each_member's_sign": {"agree": 3, "disagree": 0}, "on_each_pair's_order": {"agree": 3, "disagree": 0}}, "all methods": {"on_each_member's_sign": {"agree": 3, "disagree": 0}, "on_each_pair's_order": {"agree": 3, "disagree": 0}}, "HSE06-D3(BJ) against r²SCAN+rVV10": {"on_each_member's_sign": {"agree": 3, "disagree": 0}, "on_each_pair's_order": {"agree": 3, "disagree": 0}, "mean_difference": -0.19, "mean_absolute_difference_as_percent_of_the_mean_size": 10.5, "mean_absolute_difference_in_changes_between_members_as_percent_of_their_mean_size": 2.5}, "rev-vdW-DF2 against r²SCAN+rVV10": {"on_each_member's_sign": {"agree": 3, "disagree": 0}, "on_each_pair's_order": {"agree": 3, "disagree": 0}, "mean_difference": 0.137, "mean_absolute_difference_as_percent_of_the_mean_size": 7.5, "mean_absolute_difference_in_changes_between_members_as_percent_of_their_mean_size": 11.8}, "ωB97M-V against r²SCAN+rVV10": {"on_each_member's_sign": {"agree": 3, "disagree": 0}, "on_each_pair's_order": {"agree": 3, "disagree": 0}, "mean_difference": -0.01, "mean_absolute_difference_as_percent_of_the_mean_size": 0.9, "mean_absolute_difference_in_changes_between_members_as_percent_of_their_mean_size": 2.5}, "RPBE against r²SCAN+rVV10": {"on_each_member's_sign": {"agree": 3, "disagree": 0}, "on_each_pair's_order": {"agree": 3, "disagree": 0}, "mean_difference": 1.23, "mean_absolute_difference_as_percent_of_the_mean_size": 67.6, "mean_absolute_difference_in_changes_between_members_as_percent_of_their_mean_size": 35.0}}}, {"quantity": "the reaction energy, in eV", "methods_and_checks": ["Plane-wave PAW DFT on slabs in the DFT code, with no zero-point terms. A learned potential proposed the structures, r²SCAN+rVV10 converged them, and any other method is a single point on those. This sort of step missed our check against measurements. Against 4 measured apparent activation energies, of silanes with silica's OH and of water with Al–CH₃, with zero-point terms added, r²SCAN+rVV10 was off by 0.27 eV on average (31% of their mean size), and too low in 2. On the same structures the error was 0.26 eV (30%) in HSE06-D3(BJ), 0.28 eV (33%) in rev-vdW-DF2, 0.48 eV (56%) in RPBE. Of 5 differences over 0.3 eV between those cases, r²SCAN+rVV10 had the right sign in 3, and was off by 0.45 eV (55%) on average. One reference was measured in supercritical CO₂, and one is our slope through two measured rates. No barrier of a metal precursor, or on a nitride, was checked. As a rough test of energies, one molecule's ligand exchanges in r²SCAN+rVV10 released this share of a whole cycle's measured heat, which includes the film's condensation: 72% for Al₂O₃. RPBE has no dispersion term, so can put a state that dispersion binds, as it does a large adsorbed molecule, far too high. The methods' agreement is therefore also counted without it."], "members": [{"member": "Al (monomer)", "r²SCAN+rVV10": -1.84, "HSE06-D3(BJ)": -2.03, "rev-vdW-DF2": -1.71, "RPBE": -0.88, "ωB97M-V": -1.89}, {"member": "B", "note": "Its own record lists a doubt.", "r²SCAN+rVV10": -0.72, "HSE06-D3(BJ)": -0.8, "rev-vdW-DF2": -0.69, "RPBE": -0.13, "ωB97M-V": -0.79}, {"member": "Sb", "note": "Its own record lists a doubt. ", "r²SCAN+rVV10": -0.45, "HSE06-D3(BJ)": -0.67, "rev-vdW-DF2": -0.42, "RPBE": 0.43, "ωB97M-V": -0.48}], "agreement": {"margin": 0.03, "all methods but RPBE": {"on_each_member's_sign": {"agree": 3, "disagree": 0}, "on_each_pair's_order": {"agree": 3, "disagree": 0}}, "all methods": {"on_each_member's_sign": {"agree": 2, "disagree": 1}, "on_each_pair's_order": {"agree": 3, "disagree": 0}}, "HSE06-D3(BJ) against r²SCAN+rVV10": {"on_each_member's_sign": {"agree": 3, "disagree": 0}, "on_each_pair's_order": {"agree": 3, "disagree": 0}, "mean_difference": -0.163, "mean_absolute_difference_as_percent_of_the_mean_size": 16.3, "mean_absolute_difference_in_changes_between_members_as_percent_of_their_mean_size": 10.1}, "rev-vdW-DF2 against r²SCAN+rVV10": {"on_each_member's_sign": {"agree": 3, "disagree": 0}, "on_each_pair's_order": {"agree": 3, "disagree": 0}, "mean_difference": 0.0633, "mean_absolute_difference_as_percent_of_the_mean_size": 6.3, "mean_absolute_difference_in_changes_between_members_as_percent_of_their_mean_size": 7.2}, "ωB97M-V against r²SCAN+rVV10": {"on_each_member's_sign": {"agree": 3, "disagree": 0}, "on_each_pair's_order": {"agree": 3, "disagree": 0}, "mean_difference": -0.05, "mean_absolute_difference_as_percent_of_the_mean_size": 5.0, "mean_absolute_difference_in_changes_between_members_as_percent_of_their_mean_size": 2.9}, "RPBE against r²SCAN+rVV10": {"on_each_member's_sign": {"agree": 2, "disagree": 1}, "on_each_pair's_order": {"agree": 3, "disagree": 0}, "mean_difference": 0.81, "mean_absolute_difference_as_percent_of_the_mean_size": 80.7, "mean_absolute_difference_in_changes_between_members_as_percent_of_their_mean_size": 26.6}}}]}